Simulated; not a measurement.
{"formula": "GaF3", "space_group": "R-3c", "property": "point defect", "of": {"defect": "F vacancy"}, "method": {"name": "HSE06 supercell at one k-point, with the atoms held where r²SCAN left them after a search in PBEsol, and corrected for its size", "program": "VASP 6.6.1, with our DFT code for the band gap and the permittivities, and pydefect 0.10.1 for the correction", "known_error": "Seven anion vacancies' levels were 0.5 eV from measured ones on average."}, "notes": ["Charges from +1 to −1 were calculated, in a supercell of 64 atoms whose images lie 9.9 Å apart. There, at one mean-value k-point, away from Γ, VASP relaxed seven defect structures with PBEsol, and then, with r²SCAN, the best at each charge that the defect held. A relaxation stops, often at its first step in the second functional, once it is predicted to gain under 4 meV more in the first or 8 meV in the second, and that gain is counted. One that runs out of steps may have up to 50 meV left. The size correction (after Kumagai and Oba) uses a static permittivity of 5.8 to 6.6 by axis.", "The remaining notes are on the crystal's structure and ground state.", "The gap of a halide in r²SCAN is typically 25 to 35% too narrow, by our tests."], "caution": "Some of these results are doubtful; see the notes after them.", "structure": {"cell": {"a": 4.936, "c": 13.1}, "sites": [["Ga", "6b", 0, 0, 0], ["F", "18e", 0.3805, 0, 0.25]], "relaxed_in": "r²SCAN", "starting_structure": "a measured one from the Crystallography Open Database"}, "values": {"host_band_gap_eV": 7.75, "stable_charges": [1, -1], "transition_levels": [{"charges": "+1/-1", "above_valence_band_eV": 6.17, "below_conduction_band_eV": 1.58}]}, "ground_state": {"method": "r²SCAN", "program": "our DFT code", "energy_above_hull_meV_per_atom": 0, "magnetic_order": "none"}, "notes_on_the_results": {"notes": ["VASP then ran HSE06 on three of the defect's structures and on the perfect cell, with the atoms held. Those are the states that were stable in r²SCAN or might become so, and the hybrid hasn't tested any other charge. The valence-band top is the perfect cell's highest level, moved by r²SCAN's step from its k-point to the true top, and the gap of 7.7 eV is HSE06's by our DFT code.", "As the Fermi level rises through the gap, the defect's charge goes from +1 to −1. (+1/−1) lies 6.17 eV above the valence-band top and 1.58 eV below the conduction-band bottom. It takes more than one electron at once (negative U), and there the charge 0 lies 0.46 eV higher.", "Counting from the valence-band top, the study from r²SCAN's energies, in the same gap, has (+1/−1) at 6.05 eV.", "At a charge of +1, its 2 nearest Ga (at first 1.89 Å away) move about 0.3 Å outwards. At a charge of −1, its 2 nearest Ga (at first 1.89 Å away) move about 0.55 Å inwards.", "HSE06 often makes so wide a gap too narrow, by a few tenths of an eV or, in the widest, by over 2 eV, so levels may lie further from one edge or both than is given, and one just inside the true gap may be missed."]}, "run_times": {"this_property": ["Our DFT code, r²SCAN single point (8 atoms, 100 k-points): 3 s on 4 vCPUs (AMD EPYC 9R45).", "Our DFT code, HSE06 single point with band energies (8 atoms, 4×4×4 k-mesh, bands at 2 k-points): 14 s on 16 vCPUs (Intel Xeon).", "Our DFT code, r²SCAN single point with band energies (8 atoms, 6×6×6 k-mesh, bands at 4 k-points): 5 s on 4 vCPUs (Intel Xeon).", "Our DFT code, r²SCAN DFPT Γ-point phonons, permittivity and Born charges with their ground state (8 atoms, 100 k-points, further k-points of its own for the field's response): 25 s on 4 vCPUs (AMD EPYC).", "pydefect, finite-size charge corrections, 8 runs: 1 to 2 s each on 4 vCPUs, summing to 14 s.", "Its runs, timed or not, include those on the perfect crystal, and the semilocal search for the defect's structures."]}}